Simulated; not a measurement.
{"formula": "CrPSe2S2", "space_group": "C2/m", "property": "altermagnetism and spin splitting", "method": {"name": "r²SCAN+rVV10", "program": "dft", "known_error": "Its classing of a given order agreed with a second analysis for all 137 antiferromagnets in our tests, so it is as sure as the calculated order and structure."}, "notes": ["The remaining notes are on the crystal's structure and ground state.", "Without a U, the gap in r²SCAN+rVV10 of a compound with moments on an open d shell can be several times too narrow.", "r²SCAN+rVV10 can choose the wrong magnetic order, or give one to a crystal that really has none."], "values": {"is_altermagnet": false, "largest_spin_moment_within_a_sphere_μB": 2.77}, "structure": {"cell": {"a": 11.299, "b": 7.524, "c": 6.19, "beta": 91.71}, "sites": [["Cr", "4g", 0, 0.2436, 0], ["P", "4i", 0.2017, 0, 0.8396], ["Se", "4i", 0.1282, 0, 0.172], ["Se", "4i", 0.3985, 0, 0.7896], ["S", "8j", 0.1352, 0.2276, 0.7098]], "relaxed_in": "r²SCAN+rVV10", "starting_structure": "a calculated one from the Open Quantum Materials Database"}, "ground_state": {"method": "r²SCAN+rVV10", "program": "dft", "energy_above_hull_meV_per_atom": 0, "magnetic_order": "antiferromagnetic"}, "notes_on_the_results": {"notes": ["In the calculated order, spins are parallel out to 5.65 Å, and opposed in all of the Cr–Cr pairs at 6.19 Å and in none at 6.79 Å. The real crystal's pattern can be another.", "It isn't an altermagnet, since a translation takes one spin's atoms to the other's, which makes the two spins' bands the same at every k-point. None of the orders that were searched is one."]}}